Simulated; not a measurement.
{"formula": "MnTa2O6", "space_group": "Pbcn", "property": "electric field gradients and quadrupole couplings", "method": {"name": "r²SCAN+U (U = 1.7 eV on Mn)", "program": "dft", "known_error": "In our tests on 74 crystals, none a known magnet or with a U, 83 quadrupole couplings lay typically 10% from the measured ones, but small ones can be far off, and in four salts with nearly degenerate d orbitals Fe's Mössbauer splittings were mostly 1.6 to 3 times too large."}, "notes": ["The gradients are for atoms at rest. Vzz is the tensor's principal value of largest size. A coupling is the size of eQVzz/h, for the isotope's tabulated quadrupole moment Q (Stone, IAEA, INDC(NDS)-0833, 2021). A site's number counts its element's sites in the structure's order.", "Spin–orbit coupling is left out, which can move the gradients at and beside Ta. In our tests it moved some heavy elements' by next to nothing, and Bi's in Bi₂Se₃ by over half.", "The gradients are those of the magnetic state, whose order, uneven filling of the orbitals or slight distortion can give a site a gradient or an asymmetry that the structure's symmetry forbids. Where it makes a site's atoms differ, the largest is given. An NQR line leaves out the hyperfine field of that order, which would split it.", "The remaining notes are on the crystal's structure and ground state.", "In our tests on oxides of divalent Mn or Ni, the gap in r²SCAN with a U was mostly too narrow, by up to 1.8 eV.", "r²SCAN+U can choose the wrong magnetic order, or give one to a crystal that really has none."], "caution": "Some of these results are doubtful; see the notes after them.", "values": {"sites": {"Mn": {"Vzz_1e21_V_per_m2": 1.35, "asymmetry": 0.83, "Vzz_axis": "along b", "isotope": "55Mn", "quadrupole_coupling_size_MHz": 10.8, "highest_NQR_line_MHz": 2.93}, "Ta": {"Vzz_1e21_V_per_m2": 14.1, "asymmetry": 0.44, "isotope": "181Ta", "quadrupole_coupling_size_MHz": 1084, "highest_NQR_line_MHz": 228}, "O1": {"Vzz_1e21_V_per_m2": 1.55, "asymmetry": 0.48, "isotope": "17O", "quadrupole_coupling_size_MHz": 0.957, "highest_NQR_line_MHz": 0.276}, "O2": {"Vzz_1e21_V_per_m2": -2.65, "asymmetry": 0.49, "isotope": "17O", "quadrupole_coupling_size_MHz": 1.64, "highest_NQR_line_MHz": 0.471}, "O3": {"Vzz_1e21_V_per_m2": -3.55, "asymmetry": 0.51, "isotope": "17O", "quadrupole_coupling_size_MHz": 2.19, "highest_NQR_line_MHz": 0.629}}}, "structure": {"cell": {"a": 14.458, "b": 5.787, "c": 5.091}, "sites": [["Mn", "4c", 0, 0.1732, 0.25], ["Ta", "8d", 0.1624, 0.3234, 0.7354], ["O", "8d", 0.0821, 0.1172, 0.5956], ["O", "8d", 0.0996, 0.4014, 0.0589], ["O", "8d", 0.2442, 0.3716, 0.4101]], "relaxed_in": "r²SCAN+U (U = 1.7 eV on Mn)", "starting_structure": "a measured one from the Crystallography Open Database"}, "ground_state": {"method": "r²SCAN+U", "program": "dft", "energy_above_hull_meV_per_atom": 0, "magnetic_order": "antiferromagnetic"}, "notes_on_the_results": {"notes": ["By Löwdin's projections, Mn's d orbitals hold 5.19 electrons, and dxy + dx²−y² − (dxz + dyz)/2 − dz² is +0.01, with z along the axis of Vzz. These counts move charge from anions to cations, so they compare only between sites with like neighbours, and to about 0.03 electron. A positive imbalance makes Vzz more positive, but uneven p orbitals, which aren't counted, often outweigh it.", "Where the asymmetry is near 1, Vzz's sign and axis say little."]}, "run_times": {"this_property": ["r²SCAN+U single point with electric field gradients (36 atoms, 100 k-points, spin-polarised): 67 s on 16 vCPUs (AMD EPYC).", "r²SCAN+U single point (36 atoms, 100 k-points, spin-polarised): 63 s on 16 vCPUs (AMD EPYC).", "Together these used 35 vCPU-minutes."]}}